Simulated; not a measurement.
{"formula": "Pd12AuB4", "space_group": "Im-3", "property": "plasma frequency and Fermi velocity", "method": {"name": "r²SCAN", "program": "The DFT code and BoltzTraP2 26.3.1", "known_error": "In our tests on 28 metals, its plasma frequencies missed the measured ones by 13% in the median and were mostly too high, most of all in the magnets Fe and FeSn, at 1.7 and 2.6 times the measured."}, "notes": ["BoltzTraP2 interpolated the bands from 924 irreducible k-points. The sums over the Fermi surface are at 300 K, without spin–orbit coupling. The plasma frequency is Drude's, unscreened. All electrons are taken to have one mean free path λ, which isn't calculated. Correlations that make electrons heavier are left out."], "structure": {"cell": {"a": 7.782}, "sites": [["Pd", "24g", 0, 0.1768, 0.3203], ["Au", "2a", 0, 0, 0], ["B", "8c", 0.25, 0.25, 0.25]], "relaxed_in": "r²SCAN", "starting_structure": "a calculated one from the Alexandria database"}, "values": {"plasma_frequency_eV": 3.7, "rms_fermi_velocity_1e5_m_per_s": 4.39, "resistivity_times_mean_free_path_1e-16_ohm_m2": 17.1}, "ground_state": {"method": "r²SCAN", "program": "dft", "energy_above_hull_meV_per_atom": 69, "magnetic_order": "none"}, "notes_on_the_results": {"notes": ["On their own k-mesh, these sums have 0.38 states per eV and atom at the Fermi level."]}, "run_times": {"this_property": ["r²SCAN single point with band energies (17 atoms, 6×6×6 k-mesh, bands at 24 k-points): 19 s on 4 vCPUs (AMD EPYC).", "r²SCAN single point with band energies, 9 runs (17 atoms, 6×6×6 k-mesh): from 5 s (bands at 57 k-points) to 45 s (bands at 320 k-points) on 16 vCPUs, summing to 3.4 min.", "BoltzTraP2, band interpolation and Boltzmann transport, 5 runs (17 atoms): from 3 s (5 bands, 24 irreducible k-points) to 10 s (6 bands, 924 irreducible k-points) on 4 vCPUs (AMD EPYC), summing to 27 s.", "Together these used 58 vCPU-minutes."]}}